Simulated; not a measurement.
{"formula": "BaGaSbF", "space_group": "P4/nmm", "property": "relaxed structure and formation energy", "method": {"name": "r²SCAN+rVV10", "program": "dft"}, "notes": ["A learned potential took the relaxation's first steps, and DFT finished it. No distortion of lower symmetry was looked for, except any that an order of spins or orbitals brings, so the crystal may be unstable against one.", "The values with spin–orbit coupling rest on a further run, with no atom moved. All the others leave it out.", "The hull is built from a list of measured and predicted phases of these elements, in the same method. Most of those were relaxed by a learned potential and then loosely by DFT, which in a few left the potential's cell as it was.", "The states at the Fermi level are averaged over about 0.1 eV.", "The formation energy is relative to bcc Ba, α-Ga, rhombohedral Sb and F₂ molecules.", "Our list of phases has no other structure of this formula, so none was compared."], "values": {"formation_energy_eV_per_atom": -1.939, "energy_above_hull_meV_per_atom": 59, "cohesive_energy_eV_per_atom": 4.17, "band_gap_eV": 0.0, "states_at_fermi_level_per_eV_per_atom": 0.17, "unenhanced_sommerfeld_coefficient_mJ_per_K2_per_mol_of_atoms": 0.39, "density_g_per_cm3": 5.94, "volume_Å3_per_atom": 24.3, "magnetic_order": "none", "formation_energy_with_spin_orbit_eV_per_atom": -1.939, "band_gap_with_spin_orbit_eV": 0.0, "states_at_fermi_level_with_spin_orbit_per_eV_per_atom": 0.17, "dimensions_of_bonding": 3, "is_polar": false, "nearest_neighbours_Å": {"Ba–F": 2.7, "Ga–Sb": 2.77}, "neighbours": {"Ba": "4 F at 2.70 Å and 4 Sb at 3.78 Å [1 more Sb at 3.98 Å]", "Ga": "4 Sb at 2.77 Å [tetrahedron, angles 104 to 121°]", "Sb": "4 Ga at 2.77 Å and 4 Ba at 3.78 Å [1 more Ba at 3.98 Å]", "F": "4 Ba at 2.70 Å"}, "shortest_distances_of_other_pairs_Å": {"Ga–Ga": 3.42, "Ba–Ga": 3.82}, "lowest_mixture_of_other_formulas": [{"formula": "BaGa2Sb2", "space_group": "Pnma", "share_of_atoms": 0.625, "formation_energy_eV_per_atom": -0.664, "structure_is_from": "the Materials Project"}, {"formula": "BaF2", "space_group": "Fm-3m", "share_of_atoms": 0.375, "formation_energy_eV_per_atom": -4.222, "structure_is_from": "the Materials Project"}], "energy_above_that_mixture_meV_per_atom": 59}, "structure": {"origin_choice": 2, "cell": {"a": 4.839, "c": 8.3}, "sites": [["Ba", "2c", 0.25, 0.25, 0.3567], ["Ga", "2a", 0.75, 0.25, 0], ["Sb", "2c", 0.25, 0.25, 0.8366], ["F", "2b", 0.75, 0.25, 0.5]], "relaxed_in": "r²SCAN+rVV10", "before_relaxation": {"source": "a calculated one from the Alexandria database", "space_group": "P4/nmm", "origin_choice": 2, "cell": {"a": 4.916, "c": 8.55}, "sites": [["Ba", "2c", 0.25, 0.25, 0.3554], ["Ga", "2a", 0.75, 0.25, 0], ["Sb", "2c", 0.25, 0.25, 0.8387], ["F", "2b", 0.75, 0.25, 0.5]]}}, "notes_on_the_results": {"notes": ["Through its 4 F, Ba shares edges with 4 Ba, and corners with 4 Ba (Ba–F–Ba 128°). That count leaves out Ga and Sb.", "No moments survive from a start with parallel spins."], "on_the_method": {"known_error": "On compounds with a large volume per atom in our tests, it missed measured formation enthalpies by 0.06 eV per atom and volumes by 1.7% on average. Its competing phases and elements may have used any of our builds. Put on one zero, their energies agreed within 0.13 meV per atom in nine of ten, but about one magnetic run in fifty ended in another state."}}, "run_times": {"relaxation_and_ground_state": ["The learned potential PET-MAD, first guess at the structure, which DFT may not use (8 atoms): 12 s on 4 vCPUs (AMD EPYC).", "r²SCAN+rVV10 single point, 4 runs (8 atoms): from 7 s (150 k-points, light settings) to 13 s (432 k-points) on 4 vCPUs, summing to 42 s.", "r²SCAN+rVV10 relaxation (8 atoms, 192 k-points, 5 steps): 8 s on 16 vCPUs (AMD EPYC).", "r²SCAN+rVV10 single point with band energies (8 atoms, 216 k-points, bands at 115 k-points): 8 s on 16 vCPUs (AMD EPYC).", "r²SCAN+rVV10 single point with density of states (8 atoms, 108 k-points, 864-point k-mesh for the density of states): 15 s on 4 vCPUs (Intel Xeon).", "r²SCAN+rVV10+SOC single point with density of states (8 atoms, 108 k-points, 864-point k-mesh for the density of states): 17 s on 16 vCPUs (AMD EPYC).", "Together these used 13 vCPU-minutes."]}}